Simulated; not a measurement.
{"formula": "Hg3AsS4Cl", "space_group": "P6_3mc", "property": "relaxed structure and ground state", "method": {"name": "vdW-DF3-opt2", "program": "VASP 6.6.1", "in_general": "The crystal is relaxed with density functional theory in VASP, a plane-wave PAW code, using vdW-DF3-opt2, a nonlocal van der Waals functional, with spin. DFT starts from a learned potential's guess (PET-MAD or PET-OMat) where that lies near the starting structure, and from the starting structure too where the guess goes far. A few collinear magnetic orders are tried wherever a moment survives, and the relaxation keeps the starting symmetry unless such an order lowers it. All this is at 0 K, for perfectly ordered crystals, without zero-point energy, spin–orbit coupling or a Hubbard U. VASP gives the energies, forces and stresses, and our own optimiser moves the atoms and the cell, with the stress corrected for the finite cutoff."}, "structure": {"cell": {"a": 7.523, "c": 8.895}, "sites": [["Hg", "6c", 0.4962, 0.5038, 0], ["As", "2a", 0, 0, 0.0229], ["S", "2b", "1/3", "2/3", 0.1441], ["S", "6c", 0.1481, 0.8519, 0.3807], ["Cl", "2b", "1/3", "2/3", 0.7182]], "relaxed_in": "vdW-DF3-opt2", "starting_structure": "a measured one from the Crystallography Open Database", "before_relaxation": {"space_group": "P6_3mc", "cell": {"a": 7.431, "c": 9.003}, "sites": [["Hg", "6c", 0.4959, 0.5041, 0], ["As", "2a", 0, 0, 0.0227], ["S", "2b", "1/3", "2/3", 0.1387], ["S", "6c", 0.1486, 0.8514, 0.3859], ["Cl", "2b", "1/3", "2/3", 0.7193]]}}, "values": {"volume_Å3_per_atom": 24.22, "density_g_per_cm3": 6.4, "formation_energy_eV_per_atom": -0.28, "band_gap_eV": 1.28, "least_direct_gap_eV": 1.69, "magnetic_order": "none"}, "measured": ["Measured at an unlisted temperature: a = 7.431 Å and c = 9.003 Å (Inorganic Chemistry, 2000; COD 4321633). The relaxed volume is 1.3% larger. In the measured cell, the relaxed fractional coordinates put every atom within 0.06 Å of its measured place."], "notes_on_the_results": {"notes": ["Relaxed Hg₃AsS₄Cl: space group P6_3mc, 18 atoms in the primitive cell, 24.22 Å³ per atom, 6.40 g/cm³", "Neighbours: Hg has 3 S (1 at 2.48 and 2 at 2.55 Å) and 2 Cl at 2.95 and 3.28 Å. As has 3 S at 2.31 Å [AsS₃ trigonal pyramid]. S1 has 3 Hg at 2.48 Å. S2 has 1 As at 2.31 Å and 2 Hg at 2.55 Å. Cl has 6 Hg (3 at 2.95 and 3 at 3.28 Å). The shortest Hg–Hg distance is 3.68 Å.", "Formation energy: −0.280 eV per atom, from bcc Hg (space group Im-3m; vdW-DF3-opt2 puts this form 17 meV per atom lower than α-Hg), grey As (space group R-3m), orthorhombic S₈ (space group Fddd) and Cl₂ molecules.", "Magnetism: no moments survive from a start with parallel spins.", "Band gap (vdW-DF3-opt2): 1.28 eV, indirect, from K to a point near k = (0, 0, 0.3). The least direct gap is 1.69 eV, at a point near k = (0, 0, 0.3). Here k is in the reciprocal axes of the conventional cell."]}, "run_times": {"this_calculation": ["The learned potential PET-MAD, first guess at the structure, which DFT may not use (18 atoms): 10 s on 4 vCPUs (AMD EPYC).", "VASP, vdW-DF3-opt2 single point (18 atoms, 18 k-points, spin-polarised, light settings): 67 s on 32 vCPUs (Intel Xeon).", "The learned potential PET-OMat, finite-difference Hessian to precondition DFT's relaxation, 2 runs (18 atoms): 8 to 10 s each on 4 vCPUs (AMD EPYC).", "VASP, vdW-DF3-opt2 relaxation, 2 runs (18 atoms): 4.9 min (4×4×4 k-mesh, 3 steps) and 5.2 min (18 k-points, 5 steps) on 32 vCPUs.", "VASP, vdW-DF3-opt2 single point with band energies (18 atoms, 3×3×3 k-mesh, bands at 50 k-points): 4.2 min on 32 vCPUs (Intel Xeon).", "Together these used 8.3 vCPU-hours."]}}